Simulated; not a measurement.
{"formula": "Rb2NaIrO6", "space_group": "Fm-3m", "property": "band gap", "method": {"name": "HSE06, without phonons or spin–orbit coupling, but for the values that name the coupling", "program": "dft", "known_error": "We have no test on such crystals, and in our tests on nine compounds of Pd, Pt or Ir without moments, none an oxide, fluoride or chloride, HSE06 missed the measured gap by 0.3 eV on average, either way."}, "notes": ["In our tests on eight semiconductors of Ru or Ir, HSE06's gaps were 0.3 eV wider than measured on average, and r²SCAN's were the nearer in six.", "The change that spin–orbit coupling makes to the gap is from HSE06 made self-consistent with it."], "structure": {"cell": {"a": 8.432}, "sites": [["Rb", "8c", 0.25, 0.25, 0.25], ["Na", "4a", 0, 0, 0], ["Ir", "4b", 0.5, 0.5, 0.5], ["O", "24e", 0.2819, 0, 0]], "relaxed_in": "r²SCAN", "starting_structure": "a calculated one from the Alexandria database"}, "values": {"band_gap_eV": 1.34, "gap_type": "indirect, but nearly direct", "valence_top_at": "Γ", "conduction_bottom_at": "X", "least_direct_gap_eV": 1.37, "least_direct_gap_at": "X", "band_gap_with_spin_orbit_eV": 1.29, "least_direct_gap_with_spin_orbit_eV": 1.32}, "ground_state": {"method": "r²SCAN", "program": "dft", "energy_above_hull_meV_per_atom": 73, "band_gap_eV": 0.55, "band_gap_with_spin_orbit_eV": 0.5, "magnetic_order": "none"}, "run_times": {"this_property": ["HSE06 single point with band energies, 2 runs (10 atoms): 6 s (3×3×3 k-mesh, bands at 1 k-point) and 12 s (5×5×5 k-mesh, bands at 4 k-points) on 16 vCPUs.", "HSE06+SOC single point with band energies (10 atoms, 3×3×3 k-mesh, bands at 1 k-point): 24 s on 16 vCPUs (Intel Xeon).", "Together these used 11 vCPU-minutes."]}}